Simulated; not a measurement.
{"formula": "AgAu6Ge", "space_group": "P4/mmm", "property": "optical response and colour of a metal", "method": {"name": "r²SCAN", "program": "dft", "known_error": "In our tests on 21 metals, its reflectance near 633 nm missed the measured one by 4 percentage points in the median, but by 19 to 28 in copper, TiN and AuAl₂, and in an earlier test by 38 in VN."}, "notes": ["The spectrum is that of independent particles, without local fields or spin–orbit coupling. The free electrons' damping isn't calculated, but taken as 0.1 eV. The transitions between bands are smeared by 0.1 eV, and their lifetimes, which would smooth peaks and dips, are left out.", "A reflectance is a flat surface's at normal incidence, and the colour is that of its mirror reflection in daylight. They and ε are means over polarisations. The film is free-standing and has that mean ε, and the sunlight is AM1.5G. The sphere is far smaller than the wavelength, and a value for a range is a mean over photon energy.", "r²SCAN puts the filled d bands of Au too high, so any transitions from them begin too low, in a true metal by some tenths of an eV.", "The lowest plasmon is taken as the first energy at which ε₁ rises through zero with an ε₂ under 2, or under 5 if that zero is sharp."], "structure": {"cell": {"a": 4.111, "c": 8.338}, "sites": [["Ag", "1a", 0, 0, 0], ["Au", "1c", 0.5, 0.5, 0], ["Au", "1d", 0.5, 0.5, 0.5], ["Au", "4i", 0, 0.5, 0.2485], ["Ge", "1b", 0, 0, 0.5]], "relaxed_in": "r²SCAN", "starting_structure": "a calculated one from the Alexandria database"}, "values": {"unscreened_plasma_energy_of_free_electrons_eV": 5.8, "polarisation_of_plasmon_and_onset": "none, as they are those of the mean ε", "lowest_plasmon_eV": null, "interband_onset_eV": null, "reflectance_percent": {"450 nm": 56, "550 nm": 62, "633 nm": 70, "650 nm": 71}, "permittivity_at_633_nm": {"ε1": -13, "ε2": 14}, "interband_ε2": {"0.5 eV": 136, "0.75 eV": 93, "1 eV": 42, "1.25 eV": 24, "1.5 eV": 19, "2 eV": 13, "3 eV": 10, "5 eV": 5.7}, "plasmonic_quality_−ε1/ε2_at_633_nm": 0.93, "colour_CIELAB": {"L*": 84, "a*": 4, "b*": 7, "C*": 8}, "sunlight_absorbed_by_an_opaque_piece_percent": 28, "daylight_through_a_10_nm_film_percent": 31, "width_of_hyperbolic_range_eV": 0.0, "absorption_of_a_small_sphere_in_water_um2_per_um3": {"400 to 700 nm": 20, "700 to 1350 nm": 3.2}, "mean_interband_ε2_from_800_to_2500_nm": 57}, "ground_state": {"method": "r²SCAN", "program": "dft", "energy_above_hull_meV_per_atom": 92, "magnetic_order": "none"}, "notes_on_the_results": {"notes": ["The mean ε₁ first rises through zero at 8.34 eV, but with an ε₂ of 3.2 that is too damped to count as a plasmon. With such a loss a zero counts only if its width is under a fifth of its energy, and this one's width is 7.19 eV. The mean ε has no plasmon up to 23 eV.", "The mean ε₂ of the transitions between bands is already over 1 at 0.3 eV, the lowest energy that is looked at, so no onset is given.", "The absorption of a small sphere of it in water has no strong, clear peak between 0.5 and 5 eV, but rises to 80 μm² per μm³ by 5 eV. The sphere's plasmon needs ε₁ near −3.5 and a small ε₂."]}, "run_times": {"this_property": ["r²SCAN single point with independent-particle optics (8 atoms, 432 k-points, 118 bands, k·p interpolation between the k-points): 68 s on 4 vCPUs (AMD EPYC)."]}}